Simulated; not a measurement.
{"formula": "CuC5N2H5I", "space_group": "P-1", "property": "surface energy and band edges", "of": {"face": "(1 2 1)", "termination": "H, with I at 0.57 Å beneath it as cut"}, "method": {"name": "r²SCAN+rVV10 on a slab, with HSE06 for the band edges that are marked so", "program": "dft", "known_error": "In our tests on ten faces, ionisation energies were on average 0.4 eV off in HSE06 and 0.8 in r²SCAN, and up to 1.1 and 1.7 too low (MgO), and seven faces' affinities 0.3 and 0.4 eV off on average, and up to 0.9 and 1.2; the surface energy is untested."}, "notes": ["The band edges are the crystal's own, and leave out the face's states in the gap.", "Layers, chains or molecules can stay where the learned potential left them, with forces under the limit, so the outer atoms' moves are unsure.", "The cut breaks 3.6 Cu–I (2.59 to 2.64 Å) bonds per nm², for the two new faces together.", "The slab is bare and stoichiometric. A learned potential (PET-OMat) chose its cut and starting positions, from which r²SCAN+rVV10 relaxed it, with its middle held. A reconstruction may have been missed.", "The values leave out spin–orbit coupling.", "The remaining notes are on the crystal's structure and ground state.", "r²SCAN binds monovalent Cu in halides too weakly against divalent Cu and the metal, by 0.3 to 0.5 eV for each Cu atom in our tests against measurement. So it makes the real CuCl, CuBr and CuI unstable, and halides with less Cu too stable.", "r²SCAN+rVV10 puts Cu's and Ag's filled d levels too high, so such a compound's gap is typically 0.6 to 1.1 eV too narrow, and can close."], "caution": "Some of these results are doubtful; see the notes after them.", "values": {"surface_energy_J_per_m2": 0.17, "ionisation_energy_eV": 5.05, "electron_affinity_eV": 4.31, "ionisation_energy_hse06_eV": 5.74, "electron_affinity_hse06_eV": 4.13, "gap_at_face_eV": 0.63, "filled_surface_states_above_valence_top_eV": 0.11, "tensile_surface_stress_averaged_over_directions_N_per_m": 0.0, "outer_atoms_move_out_from_slab_middle_A": {"H": 0.15}}, "structure": {"cell": {"a": 4.14, "b": 7.679, "c": 10.501, "alpha": 88.56, "beta": 87.9, "gamma": 79.14}, "sites": [["Cu", "2i", 0.1881, 0.3786, 0.0613], ["C", "2i", 0.1332, 0.5621, 0.6574], ["C", "2i", 0.133, 0.2782, 0.3353], ["C", "2i", 0.3871, 0.0118, 0.6752], ["C", "2i", 0.455, 0.0465, 0.4393], ["C", "2i", 0.4823, 0.912, 0.783], ["N", "2i", 0.2139, 0.19, 0.4434], ["N", "2i", 0.2814, 0.2345, 0.2202], ["H", "2i", 0.0286, 0.4452, 0.6376], ["H", "2i", 0.1956, 0.1287, 0.6798], ["H", "2i", 0.2609, 0.5363, 0.7469], ["H", "2i", 0.3054, 0.5787, 0.579], ["H", "2i", 0.3652, 0.9472, 0.8752], ["I", "2i", 0.2355, 0.7144, 0.0854]], "relaxed_in": "r²SCAN+rVV10", "starting_structure": "a measured one from the Crystallography Open Database", "slab": {"atoms": 168, "thickness_A": 17.8, "surface_cell": {"a": 10.18, "b": 11.15, "gamma": 76.2}}}, "ground_state": {"method": "r²SCAN+rVV10", "program": "dft", "energy_above_hull_meV_per_atom": 195, "magnetic_order": "none"}, "notes_on_the_results": {"notes": ["Relaxing moves I atoms by up to 3.6 Å, so the values are of a face that has rearranged, and may no longer end as it was cut.", "Another cut of this face gives 0.17 J/m²."]}, "run_times": {"this_property": ["The learned potential PET-OMat, first guess at the structure, which DFT may not use (28 atoms): 12 s on 4 vCPUs (AMD EPYC).", "The learned potential PET-OMat, screening and relaxations of candidate slabs, 4 runs: from 2.4 min (at most 128 atoms, 1 face) to 17 min (at most 128 atoms, 15 faces) on 16 vCPUs, summing to 30 min.", "r²SCAN+rVV10 relaxation in a fixed cell, 8 runs (cell with vacuum): from 58 s (84 atoms, 12 k-points, 6 steps) to 4.1 min (112 atoms, 6 k-points, 22 steps) on 16 vCPUs (Intel Xeon), summing to 18 min.", "r²SCAN+rVV10 single point, 15 runs: from 12 s (28 atoms, 108 k-points) to 1.7 min (168 atoms, 9 k-points, cell with vacuum) on 16 vCPUs (Intel Xeon), summing to 9.6 min.", "r²SCAN+rVV10 single point with band energies, 6 runs: from 7 s (28 atoms, 48 k-points, bands at 1 k-point) to 2.8 min (168 atoms, 9 k-points, bands at 14 k-points, cell with vacuum) on 16 vCPUs (Intel Xeon), summing to 8.3 min.", "HSE06 single point (28 atoms, 48 k-points): 19 s on 32 vCPUs (AMD EPYC).", "HSE06 single point, 4 runs (cell with vacuum): from 93 s (84 atoms, 4 k-points) to 3.7 min (112 atoms, 4 k-points) on 16 vCPUs (Intel Xeon), summing to 9.9 min.", "Together these used 20 vCPU-hours.", "These runs were for 4 cuts of its faces together."]}}